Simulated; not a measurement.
{"material": "amorphous SiO₂/largely crystalline HfO₂ with an oxide layer of 75% Ge and 25% Pa", "family": "dipole layers between amorphous silica and largely crystalline hafnia", "design": {"dopant": "Pa", "codopant": "Ge", "share": 75}, "added_cations_1e14_per_cm2": {"Ge": 5.44, "Pa": 1.81}, "method": "Learned potentials made this structure. NEP89 quenched the two films, and PET-MAD relaxed them, and then, with every mass set to 25 u, melted the middle of the stack at 5000 K, held it at 3200 K for 4.5 ps, cooled it to 1400 K in 9 ps and then to 100 K, and relaxed it. r²SCAN at 500 eV (PAW, Γ point, dipole correction) then relaxed it for up to 12 steps, towards 0.12 eV/Å. Atoms tagged 0 stayed where the potentials put them, and those tagged 2 moved as one body. The undoped stacks' and crystalline oxides' values were calculated beforehand in the DFT code, with the same PAW files. A threshold shift is the vacuum step of a blank, which is the same stack with a layer of HfO₂, less this stack's.", "check_against_measurements": "This method missed its check: for six elements, differences between mean shifts were 0.32 V off, where 0.25 was allowed and predicting no change gives 0.44. That supports a large change's direction, and not its size. The other quantities are unchecked. No measured shift was compared for Ge. No measured shift was compared for Pa.", "limits": "There is no silicon channel, gate metal or fixed charge, and the layer was put at the interface by hand. The potentials have no explicit long-range electrostatics. PET-MAD's energies favour large dipoles more than r²SCAN's do, so it probably exaggerates differences between layers. The slab's free faces can set its gap. The melt's height is fixed by an assumed volume for each oxide, which the added thickness mostly repeats.", "note": "This is one small glass. Its step scatters from glass to glass by 0.6 to 1.2 V, depending on the layer, so only the mean of many is a prediction. A state's shares are as the DFT code divides it among the atoms, and another division would give other shares.", "zero_of_the_shifts": "The blank only adds HfO₂ to HfO₂, which should shift nothing, yet its vacuum step lies 0.26 ± 0.05 V from that of the stack with no layer, for an unknown cause. So the zero of these shifts is unsure by about that much, and those from the blank were mostly more negative than the measured ones. This layer's mean shift is negative from the blank and positive from the stack with no layer, so the calculation doesn't show which way it moves a threshold.", "threshold_shift_of_all_cells_V": {"mean": -0.126, "standard_error": 0.066, "cells": 125, "mean_from_the_stack_with_no_layer": 0.135}, "left_out_of_the_mean_because": "the gap was under 0.2 eV", "r2SCAN": {"vacuum_step_hafnia_less_silica_eV": -3.192, "slab_gap_eV": 0.049, "highest_filled_state_shares": {"O": 0.94, "Si": 0.06, "Hf": 0.0, "Ge": 0.0, "Pa": 0.0}, "lowest_empty_state_shares": {"O": 0.08, "Si": 0.0, "Hf": 0.0, "Ge": 0.0, "Pa": 0.92}, "threshold_shift_V": 1.84, "largest_force_left_eV_per_angstrom": 0.084, "dopants": {"Ge": {"effective_coordination_number": 4.09, "oxygen_bond_angstrom": 1.767, "share_of_its_oxygens_on_Si": 0.26, "share_of_its_oxygens_on_Hf": 0.26}, "Pa": {"effective_coordination_number": 4.31, "oxygen_bond_angstrom": 2.112, "share_of_its_oxygens_on_Si": 0.3, "share_of_its_oxygens_on_Hf": 0.3}}, "Si_O_Si_bridges": 43, "oxygens_on_one_Si": 10, "O_O_bonds": 0}, "structure_from_the_learned_potentials": {"cell_angstrom": [10.5, 10.5, 29.0], "elements": "O O O O Si O O Si O Si O Si O O O O O Si Si O O Si Si Si O Si O O O Si O O O Si Si O O O Si O Si O O Si O Si O O Si O O O O O Si O O O O O O Si O Si Si O O O Si O O Si O O Hf O O O O O Hf O Hf Hf O O O Hf Hf O Hf Hf O O Hf Hf O O O O O O O O O Hf O O Hf Hf O O O O O O O Hf O O O Hf Hf Hf O Hf Hf O O O Hf O O O Hf O O O Hf O Hf O Hf O O O O O Ge Ge O O O O Pa Ge O Ge O O Pa Ge O O O O O O Ge", "tags": "1110101011001110101010100111111101010000011100000000000110011100111100011122121222121121222221111111221212212122121121211121112222122112211121221111111111111111111111111", "positions_angstrom": [[1.426, 4.886, 15.85], [8.311, 8.205, 9.78], [7.542, 4.315, 14.253], [5.884, 2.443, 5.374], [0.69, 2.121, 12.69], [0.564, 1.267, 5.289], [6.944, 1.748, 11.976], [8.22, 1.629, 8.174], [8.842, 5.837, 8.878], [3.614, 5.516, 10.386], [4.979, 0.571, 7.139], [3.121, 4.092, 7.557], [5.491, 10.014, 12.058], [0.359, 8.763, 9.58], [2.727, 9.338, 12.227], [8.508, 2.124, 5.134], [10.286, 9.076, 11.966], [9.2, 8.319, 5.751], [1.45, 7.859, 8.816], [8.0, 7.351, 5.145], [5.678, 0.897, 9.764], [5.835, 0.018, 8.392], [9.774, 8.214, 10.644], [1.862, 1.843, 8.651], [3.276, 1.653, 5.505], [4.374, 7.778, 8.947], [8.499, 2.154, 9.653], [3.254, 4.952, 8.889], [0.165, 3.025, 13.944], [0.207, 5.868, 16.273], [10.323, 4.131, 10.134], [0.931, 6.306, 8.904], [7.012, 6.582, 7.422], [10.196, 5.687, 9.758], [3.934, 6.487, 6.044], [2.904, 8.3, 9.388], [9.583, 1.3, 7.371], [5.411, 6.386, 5.349], [4.66, 1.943, 6.324], [0.157, 7.94, 5.102], [6.974, 6.236, 5.821], [9.793, 2.17, 11.836], [3.1, 2.018, 9.666], [9.92, 2.585, 10.263], [1.915, 0.639, 7.56], [9.534, 1.0, 5.767], [1.792, 3.168, 7.689], [2.84, 7.321, 5.184], [8.152, 7.243, 8.382], [7.395, 0.229, 7.986], [2.162, 9.77, 5.298], [4.149, 7.168, 7.485], [7.429, 4.682, 5.502], [3.195, 5.057, 6.269], [1.643, 8.293, 5.682], [4.288, 1.699, 11.921], [4.819, 6.638, 10.024], [9.048, 9.944, 5.5], [7.467, 2.858, 7.416], [9.976, 6.654, 11.056], [4.153, 4.108, 11.086], [5.646, 0.983, 11.368], [4.41, 3.12, 7.413], [1.981, 0.748, 5.914], [3.329, 2.727, 11.117], [0.562, 1.673, 9.593], [5.46, 8.989, 8.772], [1.87, 2.78, 11.828], [7.337, 3.072, 5.808], [9.196, 7.953, 7.354], [1.437, 8.235, 7.278], [1.158, 9.496, 12.774], [7.54, 3.41, 20.22], [0.419, 8.676, 20.289], [2.212, 0.57, 23.47], [0.459, 6.968, 23.894], [10.239, 10.062, 15.982], [2.215, 9.816, 21.886], [9.632, 5.818, 15.101], [5.712, 9.824, 21.882], [9.211, 0.571, 23.468], [5.712, 7.297, 22.083], [9.1, 9.812, 19.746], [5.712, 0.574, 23.467], [0.768, 2.084, 16.348], [0.367, 5.878, 20.159], [5.712, 2.047, 22.077], [7.451, 1.99, 18.519], [7.463, 8.41, 22.366], [7.462, 4.528, 23.839], [5.711, 5.823, 23.471], [0.463, 3.156, 22.368], [3.963, 4.527, 23.843], [0.516, 3.347, 20.194], [7.228, 7.422, 18.138], [0.65, 2.128, 18.346], [5.285, 6.295, 18.682], [1.949, 8.796, 18.329], [5.856, 3.38, 18.285], [3.461, 8.4, 16.387], [0.462, 4.526, 23.84], [9.212, 7.292, 22.074], [8.666, 0.302, 17.969], [7.465, 6.97, 23.893], [7.362, 8.639, 20.182], [7.463, 3.16, 22.366], [2.212, 7.289, 22.08], [7.708, 5.846, 19.408], [3.961, 8.408, 22.37], [9.301, 4.597, 19.66], [7.462, 9.778, 23.841], [0.46, 9.776, 23.837], [3.946, 0.776, 20.06], [2.212, 2.039, 22.079], [4.016, 2.136, 16.529], [3.89, 8.689, 20.122], [3.96, 6.969, 23.898], [5.918, 4.718, 19.728], [9.213, 2.042, 22.079], [9.165, 8.172, 18.408], [4.017, 3.742, 20.157], [2.117, 4.685, 19.823], [3.961, 3.16, 22.368], [3.887, 7.724, 18.274], [2.257, 3.367, 18.336], [2.171, 10.162, 19.815], [2.211, 5.82, 23.472], [5.711, 4.575, 21.884], [3.961, 1.719, 23.894], [3.963, 9.778, 23.843], [4.056, 2.145, 18.468], [7.461, 1.721, 23.892], [9.209, 9.82, 21.883], [10.142, 5.523, 17.786], [5.716, 10.068, 19.776], [9.213, 4.569, 21.882], [0.462, 1.717, 23.898], [2.479, 6.297, 18.716], [0.513, 7.301, 18.726], [7.495, 0.708, 20.095], [9.212, 5.822, 23.466], [7.592, 7.288, 13.909], [0.463, 8.406, 22.365], [2.214, 4.568, 21.887], [2.439, 6.107, 11.234], [0.969, 0.592, 13.117], [2.329, 0.797, 18.109], [5.672, 2.12, 14.299], [8.534, 10.467, 16.197], [4.059, 1.882, 14.865], [0.308, 0.62, 19.684], [5.734, 0.89, 18.24], [0.78, 7.359, 16.588], [7.934, 1.681, 16.04], [1.741, 9.441, 16.081], [4.188, 9.638, 13.173], [7.479, 8.984, 16.241], [6.938, 8.796, 14.511], [2.805, 2.96, 14.309], [7.214, 6.268, 16.512], [7.681, 2.2, 13.903], [7.898, 5.891, 14.955], [9.259, 3.017, 18.324], [7.816, 10.342, 14.181], [1.282, 8.702, 14.177], [3.541, 0.216, 14.479], [5.211, 8.619, 14.215], [5.677, 8.746, 18.196], [1.35, 3.264, 15.245]]}, "structure_after_r2SCAN": {"cell_angstrom": [10.5, 10.5, 29.0], "elements": "O O O O Si O O Si O Si O Si O O O O O Si Si O O Si Si Si O Si O O O Si O O O Si Si O O O Si O Si O O Si O Si O O Si O O O O O Si O O O O O O Si O Si Si O O O Si O O Si O O Hf O O O O O Hf O Hf Hf O O O Hf Hf O Hf Hf O O Hf Hf O O O O O O O O O Hf O O Hf Hf O O O O O O O Hf O O O Hf Hf Hf O Hf Hf O O O Hf O O O Hf O O O Hf O Hf O Hf O O O O O Ge Ge O O O O Pa Ge O Ge O O Pa Ge O O O O O O Ge", "tags": "1110101011001110101010100111111101010000011100000000000110011100111100011122121222121121222221111111221212212122121121211121112222122112211121221111111111111111111111111", "positions_angstrom": [[1.204, 4.513, 16.088], [8.277, 8.187, 9.785], [7.274, 3.875, 14.542], [5.884, 2.443, 5.374], [0.635, 2.022, 12.704], [0.564, 1.267, 5.289], [6.861, 1.346, 12.195], [8.22, 1.629, 8.174], [8.856, 5.839, 8.866], [3.569, 5.504, 10.408], [4.979, 0.571, 7.139], [3.121, 4.092, 7.557], [5.213, 9.802, 12.068], [0.36, 8.738, 9.639], [2.509, 9.039, 12.336], [8.508, 2.124, 5.134], [10.111, 8.994, 12.018], [9.2, 8.319, 5.751], [1.452, 7.861, 8.822], [8.0, 7.351, 5.145], [5.659, 0.804, 9.834], [5.835, 0.018, 8.392], [9.726, 8.164, 10.638], [1.862, 1.843, 8.651], [3.276, 1.653, 5.505], [4.372, 7.769, 8.95], [8.488, 2.134, 9.665], [3.25, 4.924, 8.903], [0.07, 2.785, 14.044], [-0.051, 5.443, 16.498], [10.33, 4.107, 10.112], [0.935, 6.307, 8.889], [7.012, 6.582, 7.422], [10.212, 5.666, 9.74], [3.934, 6.487, 6.044], [2.907, 8.323, 9.382], [9.583, 1.3, 7.371], [5.411, 6.386, 5.349], [4.66, 1.943, 6.324], [0.157, 7.94, 5.102], [6.974, 6.236, 5.821], [9.779, 2.149, 11.823], [3.071, 2.002, 9.709], [9.918, 2.567, 10.253], [1.915, 0.639, 7.56], [9.534, 1.0, 5.767], [1.792, 3.168, 7.689], [2.84, 7.321, 5.184], [8.152, 7.243, 8.382], [7.395, 0.229, 7.986], [2.162, 9.77, 5.298], [4.149, 7.168, 7.485], [7.429, 4.682, 5.502], [3.195, 5.057, 6.269], [1.643, 8.293, 5.682], [4.249, 1.644, 11.966], [4.786, 6.624, 10.028], [9.048, 9.944, 5.5], [7.467, 2.858, 7.416], [9.96, 6.612, 11.048], [4.11, 4.081, 11.124], [5.51, 0.778, 11.43], [4.41, 3.12, 7.413], [1.981, 0.748, 5.914], [3.303, 2.7, 11.164], [0.561, 1.655, 9.594], [5.468, 8.977, 8.753], [1.87, 2.71, 11.953], [7.337, 3.072, 5.808], [9.196, 7.953, 7.354], [1.437, 8.235, 7.278], [0.967, 9.363, 12.846], [7.233, 2.972, 20.454], [0.139, 8.246, 20.521], [1.9, 0.14, 23.702], [0.148, 6.539, 24.127], [9.998, 9.652, 16.38], [1.903, 9.387, 22.118], [9.361, 5.374, 15.34], [5.401, 9.394, 22.115], [8.899, 0.141, 23.7], [5.4, 6.867, 22.316], [8.791, 9.383, 19.966], [5.4, 0.144, 23.699], [0.54, 1.749, 16.501], [0.052, 5.441, 20.39], [5.4, 1.617, 22.309], [7.142, 1.549, 18.762], [7.151, 7.981, 22.598], [7.151, 4.099, 24.072], [5.4, 5.394, 23.703], [0.152, 2.726, 22.6], [3.651, 4.098, 24.075], [0.213, 2.897, 20.404], [6.928, 6.988, 18.377], [0.357, 1.702, 18.493], [4.987, 5.862, 18.926], [1.668, 8.362, 18.541], [5.547, 2.946, 18.515], [3.166, 7.928, 16.593], [0.15, 4.096, 24.072], [8.901, 6.862, 22.306], [8.245, -0.186, 18.189], [7.153, 6.541, 24.125], [7.045, 8.202, 20.421], [7.151, 2.731, 22.598], [1.9, 6.86, 22.312], [7.406, 5.392, 19.628], [3.649, 7.979, 22.602], [8.999, 4.152, 19.877], [7.151, 9.349, 24.073], [0.149, 9.346, 24.069], [3.62, 0.339, 20.27], [1.9, 1.61, 22.311], [3.77, 1.595, 16.741], [3.582, 8.25, 20.357], [3.648, 6.539, 24.13], [5.612, 4.275, 19.955], [8.901, 1.613, 22.311], [8.866, 7.718, 18.674], [3.708, 3.303, 20.397], [1.81, 4.233, 20.051], [3.65, 2.73, 22.6], [3.592, 7.282, 18.498], [1.964, 2.937, 18.551], [1.846, 9.726, 20.029], [1.9, 5.39, 23.704], [5.4, 4.145, 22.117], [3.65, 1.29, 24.126], [3.652, 9.348, 24.076], [3.75, 1.698, 18.671], [7.149, 1.291, 24.124], [8.898, 9.39, 22.115], [9.89, 5.078, 18.013], [5.406, 9.628, 20.01], [8.901, 4.139, 22.114], [0.15, 1.288, 24.13], [2.189, 5.871, 18.997], [0.229, 6.866, 18.962], [7.195, 0.278, 20.348], [8.9, 5.392, 23.698], [7.296, 6.816, 14.146], [0.151, 7.976, 22.598], [1.902, 4.138, 22.119], [2.403, 6.093, 11.243], [0.883, 0.475, 13.102], [2.007, 0.363, 18.315], [5.495, 1.626, 14.511], [8.254, 9.998, 16.395], [3.861, 1.468, 15.055], [-0.026, 0.179, 19.846], [5.431, 0.455, 18.494], [0.482, 6.955, 16.805], [7.748, 1.238, 16.201], [1.48, 9.0, 16.278], [3.988, 9.346, 13.222], [7.186, 8.51, 16.455], [6.706, 8.366, 14.694], [2.699, 2.664, 14.563], [6.947, 5.8, 16.78], [7.487, 1.825, 14.102], [7.626, 5.459, 15.216], [8.949, 2.57, 18.538], [7.682, 9.859, 14.454], [0.97, 8.638, 14.318], [3.314, -0.153, 14.587], [5.014, 8.321, 14.258], [5.37, 8.317, 18.426], [1.177, 2.919, 15.399]]}, "run_times": ["melt and quench of 2 cells with the learned potential PET-MAD, 64 runs (169 atoms): 3,075 to 6,263 s each on 4 vCPUs (AMD EPYC, Intel Xeon).", "r²SCAN relaxation, 128 runs (169 atoms): 196 to 2,552 s each on 16 vCPUs (AMD EPYC, Intel Xeon).", "HSE06 single point, 4 runs (169 atoms): 433 to 587 s each on 16 vCPUs (AMD EPYC)."]}